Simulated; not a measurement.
{"formula": "C18H14N2O3S", "space_group": "P-1", "property": "orbital make-up of the electronic states", "method": {"name": "r²SCAN+rVV10, with Löwdin's projections of the states", "program": "our DFT code", "known_error": "In our tests on 61 crystals, our DFT code and VASP agreed within 0.05 eV on a centre and 1 point on a share nine times in ten, but another choice of orbitals often changes a share by 10 to 60% of itself, and typically moves a centre by 0.1 eV, or by 0.3 for an early metal's d and 0.7 for a metal's p."}, "notes": ["Our DFT code projects the states on free atoms' orbitals, made orthogonal by Löwdin's method, and our own script averages over energy, so counts and shares are approximate.", "A shell's centre is the mean energy of the middle 80% of its filled states, over all its element's atoms, and its marks are the means around their 10% and 90% points. Its count includes its share of the bonds, so a formally empty shell has one too.", "Energies are from the valence-band top, and states are counted down to −12 eV. A shell may have gaps between its marks, so its centre is a mean and needn't be a level. Weight in a distant band can pull a mark far out, and the centre too.", "The shares of the highest filled and the lowest empty state are means over any states that are degenerate with them. Those within 0.3 eV can differ, since a flatter band nearby can outweigh that state.", "The rest of the states lies in shells that aren't named, such as most elements' outer s, or in no orbital, as between the atoms.", "The remaining notes are on the crystal's structure and ground state.", "In a crystal of molecules, the gap in r²SCAN+rVV10 was typically 35 to 45% narrower than by G₀W₀ in our tests."], "caution": "Some of these results are doubtful; see the notes after them.", "structure": {"cell": {"a": 7.838, "b": 7.988, "c": 12.343, "alpha": 83.06, "beta": 88, "gamma": 67.29}, "sites": [["C", "2i", 0.0183, 0.4096, 0.2566], ["C", "2i", 0.0218, 0.6938, 0.8108], ["C", "2i", 0.1361, 0.5717, 0.8973], ["C", "2i", 0.1632, 0.3937, 0.8792], ["C", "2i", 0.2089, 0.7659, 0.0171], ["C", "2i", 0.2197, 0.5953, 0.9912], ["C", "2i", 0.2347, 0.8182, 0.5662], ["C", "2i", 0.2669, 0.2398, 0.9489], ["C", "2i", 0.2747, 0.3445, 0.538], ["C", "2i", 0.2949, 0.2206, 0.6312], ["C", "2i", 0.2953, 0.7781, 0.1093], ["C", "2i", 0.323, 0.4373, 0.062], ["C", "2i", 0.3948, 0.6199, 0.1793], ["C", "2i", 0.3814, 0.9234, 0.4011], ["C", "2i", 0.4093, 0.4507, 0.156], ["C", "2i", 0.398, 0.8039, 0.4962], ["C", "2i", 0.4278, 0.3315, 0.4751], ["C", "2i", 0.4667, 0.0866, 0.6632], ["H", "2i", 0.0268, 0.159, 0.1994], ["H", "2i", 0.1031, 0.3715, 0.3294], ["H", "2i", 0.1346, 0.8869, 0.9616], ["H", "2i", 0.1411, 0.4493, 0.514], ["H", "2i", 0.1298, 0.9569, 0.5573], ["H", "2i", 0.1704, 0.7283, 0.5426], ["H", "2i", 0.274, 0.7782, 0.6522], ["H", "2i", 0.2467, 1.028, 0.3775], ["H", "2i", 0.2923, 0.9093, 0.1265], ["H", "2i", 0.298, 0.0995, 0.9366], ["H", "2i", 0.4109, 0.427, 0.402], ["H", "2i", 0.4622, 0.6316, 0.2516], ["H", "2i", 0.4819, -0.0082, 0.7365], ["H", "2i", 0.4882, 0.3258, 0.2068], ["O", "2i", 0.06, 0.6945, 0.3651], ["O", "2i", 0.1359, 0.0735, 0.7814], ["O", "2i", 0.4372, 0.123, 0.1057], ["N", "2i", 0.0645, 0.4062, 0.7847], ["N", "2i", 0.3429, 0.2628, 0.0387], ["S", "2i", 0.0974, 0.2364, 0.7074]], "relaxed_in": "r²SCAN+rVV10", "starting_structure": "a measured one from the Crystallography Open Database"}, "values": {"filled_shells": {"C 2p": {"electrons_per_atom": 2.8, "centre_eV": -5.41, "lower_mark_eV": -9.8, "upper_mark_eV": -1.7}, "H 1s": {"electrons_per_atom": 0.7, "centre_eV": -6.35, "lower_mark_eV": -10.3, "upper_mark_eV": -3.8}, "O 2p": {"electrons_per_atom": 4.7, "centre_eV": -4.28, "lower_mark_eV": -8.0, "upper_mark_eV": -1.0}, "N 2p": {"electrons_per_atom": 2.7, "centre_eV": -6.47, "lower_mark_eV": -10.1, "upper_mark_eV": -2.2}, "S 3p": {"electrons_per_atom": 1.4, "centre_eV": -8.35, "lower_mark_eV": -11.0, "upper_mark_eV": -5.3}}, "shares_within_0.3_eV_of_the_valence_band_top_percent": {"C 2p": 54, "O 2p": 37, "N 2p": 8, "the rest": 1}, "shares_within_0.3_eV_of_the_conduction_band_bottom_percent": {"C 2p": 69, "N 2p": 14, "O 2p": 8, "S 3p": 2, "H 1s": 1, "the rest": 5}, "shares_of_the_highest_filled_state_percent": {"C 2p": 54, "O 2p": 37, "N 2p": 8, "the rest": 1}, "shares_of_the_lowest_empty_state_percent": {"C 2p": 68, "N 2p": 16, "O 2p": 9, "S 3p": 2, "H 1s": 1, "the rest": 5}}, "ground_state": {"method": "r²SCAN+rVV10", "program": "our DFT code", "energy_above_hull_meV_per_atom": 275, "magnetic_order": "none"}, "notes_on_the_results": {"notes": ["What a shell has below the lowest energy that is counted, as in the 2s bands of N, O and F, is left out, so its count can be short. That limit may run through a band here, so the marks and centres of H 1s, N 2p and S 3p may depend on it.", "The remaining notes are on the crystal's structure and ground state.", "Its volume ends 5% smaller than in the measured structure from which it began. The calculation leaves out thermal and zero-point expansion."]}, "run_times": {"this_property": ["Our DFT code, r²SCAN+rVV10 single point with density of states (76 atoms, 48 k-points, 320-point k-mesh for the density of states): 8.2 min on 16 vCPUs (Intel Xeon)."]}}